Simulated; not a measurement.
{"formula": "PdSe", "space_group": "P4_2/mbc", "property": "the band gap in the modified Becke–Johnson potential, a semilocal stand-in for a hybrid", "method": {"name": "the mBJ potential, starting from the crystal as relaxed in r²SCAN", "program": "VASP 6.6.1", "run_in": "mBJ", "in_general": "Tran and Blaha's potential (2009) is made for gaps. It is self-consistent on the ground state's structure and magnetic order, without spin–orbit coupling. In our tests against measured gaps, it erred by 0.2 eV without bias for 29 common s–p semiconductors, where r²SCAN was 0.55 too low. mBJ averaged 0.7 too low for wide-gap insulators, 0.4 for empty d shells and 1.3 for copper(I). Open d shells can be far off. VASP gives the potential and its levels, and our own scripts find the band edges.", "caveats": ["The authors of mBJ fitted its two parameters to the measured band gaps of 23 solids, and this crystal may have been among them."]}, "values": {"band_gap_in_mBJ_in_eV": 0.54, "excess_of_the_least_direct_gap_over_the_band_gap_in_mBJ_in_eV": 0.09}, "structure": {"cell": {"a": 11.688, "c": 7.057}, "sites": [["Pd", "8g", 0.1128, 0.6128, 0.25], ["Pd", "8h", 0.0448, 0.1303, 0], ["Pd", "8h", 0.2314, 0.3578, 0], ["Se", "8g", 0.4036, 0.9036, 0.25], ["Se", "16i", 0.1103, 0.823, 0.2245]], "relaxed_in": "r²SCAN", "starting_structure": "a measured one from the Crystallography Open Database"}, "notes_on_the_results": {"notes": ["Band gap in mBJ, by VASP, on the structure that r²SCAN gave: 0.54 eV, indirect, from Γ to a point near k = (0.44, 0, 0.5). The least direct gap is 0.63 eV, at a point near k = (0.39, 0, 0.5). Here k is in the reciprocal axes of the conventional cell.", "The potential's strength c, which follows from the cell's mean of |∇ρ|/ρ, is 1.27. Becke and Johnson's own potential has c = 1.", "Band gap in r²SCAN itself, by our DFT code in the ground state: 0.35 eV, indirect, from Γ to a point near k = (0.47, 0, 0.5)."]}, "run_times": {"this_calculation": ["VASP, mBJ ground state and band-edge search (48 atoms, 24 k-points): 2.6 h on 16 vCPUs (AMD EPYC)."]}}